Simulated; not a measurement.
{"title": "HF splitting its H–F bond, from starts over AlF₂ and O, on bare α-Al₂O₃(0001) (after 2 HF)", "sort": "a cation's further halogenation", "process": "chemical etching, by neutral molecules or atoms in a vacuum, with no ions, light or solvent", "equation": "*AlF₂ + HF(g) → *AlF₂–F + H (on 1 O), where F145 is shared with Al139", "notation": "A star marks an atom that is bound to the rest of the solid, a dot a dangling bond, and (g) one molecule or atom in the gas. A cation is written with every halogen that touches it, shared ones included, and without its other anions, so that isn't its valence.", "surface": "bare α-Al₂O₃(0001). The surface had already been through *Al + *O + HF(g) → *Al–F + *O–H. Then came *AlF + *O + HF(g) → *AlF–F + *O–H. Each earlier step gave the lowest such product that a search found, whatever its barrier.", "molecules": ["HF, hydrogen fluoride"], "series": [{"series": "A molecule parts over two of the surface's atoms (the etchant: HF; the proton's relay: none; the earlier steps: 2 × HF on one cation; the atoms to which its halves are drawn: a cation and O)", "what_changes": "the surface and its site", "here": "bare α-Al₂O₃(0001); Al and O"}, {"series": "A molecule parts over two of the surface's atoms (the etchant: HF; the proton's relay: none; the surface: bare α-Al₂O₃(0001); the atoms to which its halves are drawn: Al and O; the earlier steps' gas: HF)", "what_changes": "the number of earlier steps on that atom", "here": "2"}, {"series": "A molecule parts over two of the surface's atoms (the etchant: HX; the proton's relay: none; the surface: bare α-Al₂O₃(0001); the earlier steps: 2 × HX on one Al; the atoms to which its halves are drawn: Al and O)", "what_changes": "the halogen X", "here": "F"}], "method": {"slab": "The slab was cut from the bulk crystal, with 4 Al–O₃–Al layers, of which the lowest is held. Its back is bare and relaxed. For this record DFT relaxed all but the 35 held atoms of the slab's 144 (Al₅₆H₂O₈₄F₂), in a periodic cell of 12.58 by 12.58 Å at 120° (1.37 nm²) that is 22.5 Å high.", "dft": "Plane-wave PAW DFT, with a cutoff of 570 eV (around which the plane waves fade out), the Γ point alone, Gaussian smearing of 0.01 eV and a dipole correction. Each gas is one molecule in a box, at the same cutoff. Structures were converged on r²SCAN+rVV10's own forces, to 0.03 eV/Å unless a doubt says otherwise, by our optimiser, in which a learned potential only chooses the next point. Each energy is then a single point with a search for lower electronic states, magnetic ones included. The values in HSE06-D3(BJ), rev-vdW-DF2, RPBE and ωB97M-V are such single points on r²SCAN+rVV10's structures, and not those methods' own minima or saddles. RPBE has no dispersion term, so can put a state that dispersion binds, as it does a large adsorbed molecule, far too high.", "search": "Paths were searched with the potential PET-MAD (PET-MAD-S 1.6, learned from r²SCAN without spin), with D3(BJ) added. From 6 choices of reacting atoms it relaxed 240 poses with the bonds half made, tried to climb from 6 of them to saddles, and drove the bonds from 78 other starts, and found 0 paths. The choices were of these sorts: over two bonded atoms; over two atoms that aren't bonded. A path, or another reaction altogether, may exist. Beside those counts, a second search from 26 new starts, with another learned potential, offered DFT no further path.", "zero_point_terms": "They are harmonic, from the vibrations of 11 atoms at and around the reacting bonds, with all the others held."}, "known_errors": ["This sort of step hasn't been checked against measurements. Where 17 saddles from the same search were set against experiments, mostly for small molecules on silicon and metals, r²SCAN+rVV10's energy from the gas was off by 0.38 eV on average (70% of their mean size), and too low in 16.", "In a random 44 steps with a whole barrier, a harder search from another seed moved that by a mean 0.04 eV (3%), and lowered no highest saddle by over 0.05 eV, but in two it found only a barrier 0.3 or 0.5 eV (5 or 48%) higher. Of eight with a partial or stray path, it lowered one by 1.05 eV (75% of those barriers' mean). Of 11 with no barrier, it gave a saddle in one. ", "Energies are electronic ones, extrapolated to no smearing, with no zero-point, thermal or entropy terms and no spin–orbit coupling. They hold for this slab and coverage, and the slab's size wasn't varied for this case.", "A surface that earlier steps prepared may not be in its lowest form. "], "reacting_bonds": {"mechanism_searched": "The molecule's F goes to Al. Its H is drawn towards O, but may end elsewhere.", "where_the_product's_search_began": "over two bonded atoms", "bonds_to_form": ["Al134–F145"], "bonds_to_break": ["F145–H146"], "pairs_that_the_search_drew_together": ["O113–H146"], "bonds_free_to_break_or_stay": ["Al134–O113"]}, "outcome": "No path for this step was found, so the barrier is unknown. The search ended thus: “The search with the potential found no path.” The product is the lowest that a separate search with the potential found, relaxed by DFT.", "values": [{"quantity": "barrier", "definition": "No path was found.", "eV": null}, {"quantity": "reaction energy"}], "states": {"about": "All of these are r²SCAN+rVV10's, unless a key names another method. An atom's number is its place in the cell, and a bonded neighbour is any atom within about 1.3 times the sum of the covalent radii, which at a saddle can be a mere contact. Energies count from the surface before the step, with any arriving gas far away. Stiff vibrations are the harmonic ones above 1300 cm⁻¹, of the atoms around the reacting bonds alone. A slab's gap and edges are those of the whole thin slab at its k-points, surface states and underside included, so they aren't the material's own. Where a molecule has no bound empty level, its LUMO is a state of its box. The dipole is the whole cell's, and is positive where its positive end is on top.", "in_order": [{"state": "the surface before the step", "is": "a minimum", "lengths_Å": {"Al134–O113": 1.77}, "stiff_vibrations_per_cm": [3622], "bonded_neighbours_Å": {"O113": "Al109 1.77, Al134 1.77, Al99 1.83", "Al134": "F141 1.70, F143 1.77, O113 1.77, O132 1.77, O121 2.22"}, "bader_charges_e": {"O113": -1.71, "Al134": 2.61}, "gap_eV": {"r²SCAN+rVV10": 4.91, "HSE06-D3(BJ)": 5.81}, "band_edges_from_the_vacuum_eV": {"r²SCAN+rVV10": {"highest_filled": -7.11, "lowest_empty": -2.2}, "HSE06-D3(BJ)": {"highest_filled": -7.95, "lowest_empty": -2.14}}, "dipole_e_Å": -0.74}, {"state": "the arriving gas", "is": "a molecule of HF", "lengths_Å": {"F145–H146": 0.92}, "stiff_vibrations_per_cm": [4095], "bonded_neighbours_Å": {"F145": "H146 0.92", "H146": "F145 0.92"}, "bader_charges_e": {"F145": -0.72, "H146": 0.72}, "homo_lumo_gap_eV": {"r²SCAN+rVV10": 9.73, "HSE06-D3(BJ)": 10.74}}, {"state": "the surface after the step", "is": "a minimum", "energy_eV": -3.48, "lengths_Å": {"Al134–F145": 1.99, "F145–H146": 5.19, "O113–H146": 0.97, "Al134–O113": 4.32}, "stiff_vibrations_per_cm": [3586, 3844], "bonded_neighbours_Å": {"O113": "H146 0.97, Al109 1.82, Al99 1.86", "Al134": "F143 1.67, F141 1.94, F145 1.99, O132 1.82, O118 1.94, O125 2.03", "F145": "Al139 1.77, Al134 1.99", "H146": "O113 0.97"}, "bader_charges_e": {"O113": -1.51, "Al134": 2.62, "F145": -0.9, "H146": 0.63, "sum over the atoms from the gas": -0.27}, "gap_eV": {"r²SCAN+rVV10": 5.06, "HSE06-D3(BJ)": 5.94}, "band_edges_from_the_vacuum_eV": {"r²SCAN+rVV10": {"highest_filled": -7.28, "lowest_empty": -2.22}, "HSE06-D3(BJ)": {"highest_filled": -8.11, "lowest_empty": -2.17}}, "dipole_e_Å": -0.76, "other_bonds_since_the_reactants": "O118–Al134, O125–Al134, Al138–F141 and Al139–F145 formed, and O121–Al134 parted"}]}, "structures": {"about": "Positions in Å of the reacting groups and the atoms that hold them, with the vacuum along +z. The minima and saddles are r²SCAN+rVV10's. The slab is periodic in its plane, so two bonded atoms may be printed a cell apart.", "the surface before the step": "Al99 2.69 0.59 11.45; Al109 3.53 3.11 11.79; O113 2.40 2.00 12.58; O118 -2.02 3.56 12.64; O121 0.65 4.18 12.58; O125 -2.97 1.13 12.63; O132 -0.36 1.55 12.61; Al134 0.96 2.22 13.58; Al139 -3.60 4.13 12.82; F141 0.85 3.33 14.86; F143 1.23 0.80 14.60", "the surface after the step": "Al99 2.70 0.57 11.39; Al109 3.54 3.12 11.77; O113 2.40 1.96 12.59; O118 -2.03 3.50 12.59; O121 0.64 4.19 12.55; O125 -2.96 1.19 12.57; O132 -0.53 1.54 12.62; Al134 -1.71 2.11 13.89; Al139 -3.63 4.05 13.17; F141 -2.17 0.39 14.67; F143 -0.68 2.72 15.06; F145 -3.23 3.14 14.64; H146 1.49 2.29 12.66"}, "run_times": ["search for the lowest product with the learned potential PET-MAD and D3(BJ), 3 runs (142 to 146 atoms): 364 to 670 s each on 16 vCPUs (AMD EPYC, Intel Xeon).", "r²SCAN+rVV10 relaxation, with the learned potential PET-MAD choosing the steps, 9 runs (140 to 146 atoms): 33 to 249 s each on 16 vCPUs (AMD EPYC).", "r²SCAN+rVV10 single point, with a search for lower electronic states, 9 runs (140 to 146 atoms): 39 to 67 s each on 16 vCPUs (AMD EPYC).", "r²SCAN+rVV10 relaxation of a molecule in the DFT code, with the learned potential PET-MAD choosing the steps (2 atoms): 11 s on 8 vCPUs (AMD EPYC).", "r²SCAN+rVV10 single point of a molecule in the DFT code, with a search for lower electronic states (2 atoms): 17 s on 8 vCPUs (AMD EPYC).", "relaxations with the learned potential PET-MAD and D3(BJ) (144 atoms): 256 s on 8 vCPUs (Intel Xeon).", "search for the step's paths with the learned potential PET-MAD and D3(BJ), 2 runs (146 atoms): 7,364 to 11,475 s each on 16 vCPUs (AMD EPYC, Intel Xeon).", "starts for a second search with the learned potential PET-MAD and D3(BJ), 2 runs (146 atoms): 452 to 528 s each on 8 vCPUs (AMD EPYC).", "searches for saddles and their ends with a learned potential, and not DFT, 2 runs (146 atoms): 155 to 178 s each on one shared H100.", "rev-vdW-DF2 single point of a molecule in the DFT code, with a search for lower electronic states (2 atoms): 9 s on 8 vCPUs (AMD EPYC).", "RPBE single point of a molecule in the DFT code, with a search for lower electronic states (2 atoms): 6 s on 8 vCPUs (AMD EPYC).", "HSE06-D3(BJ) single point of a molecule in the DFT code, with a search for lower electronic states (2 atoms): 12 s on 8 vCPUs (AMD EPYC).", "ωB97M-V single point of a molecule in the DFT code, with a search for lower electronic states (2 atoms): 30 s on 8 vCPUs (AMD EPYC).", "rev-vdW-DF2 single point, with a search for lower electronic states, 2 runs (144 to 146 atoms): 36 to 46 s each on 16 vCPUs (AMD EPYC, Intel Xeon).", "RPBE single point, with a search for lower electronic states, 2 runs (144 to 146 atoms): 23 to 26 s each on 16 vCPUs (AMD EPYC).", "HSE06-D3(BJ) single point, with a search for lower electronic states, 2 runs (144 to 146 atoms): 13 to 16 s each on one H200.", "ωB97M-V single point, with a search for lower electronic states, 2 runs (144 to 146 atoms): 22 s each on one H200.", "r²SCAN+rVV10 force constants by finite differences in the DFT code, 2 runs (144 to 146 atoms): 609 to 1,592 s each on 16 vCPUs (Intel Xeon).", "r²SCAN+rVV10 force constants by finite differences in the DFT code (2 atoms): 25 s on 8 vCPUs (AMD EPYC)."]}